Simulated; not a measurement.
{"formula": "K3Cr2P3S12", "space_group": "P2_1/c", "property": "relaxed structure and ground state", "method": {"name": "vdW-DF2", "program": "VASP 6.6.1", "in_general": "The crystal is relaxed with density functional theory in VASP, a plane-wave PAW code, using vdW-DF2, a nonlocal van der Waals functional, with spin. DFT starts from a learned potential's guess (PET-MAD or PET-OMat) where that lies near the starting structure, and from the starting structure too where the guess goes far. A few collinear magnetic orders are tried wherever a moment survives, and the relaxation keeps the starting symmetry unless such an order lowers it. All this is at 0 K, for perfectly ordered crystals, without zero-point energy, spin–orbit coupling or a Hubbard U. VASP gives the energies, forces and stresses, and our own optimiser moves the atoms and the cell, with the stress corrected for the finite cutoff.", "caveats": ["This functional's exchange is a GGA's, which makes a magnetic insulator's gap far too narrow, or closes it. In our test rev-vdW-DF2 gave NiCl₂ 1.0 eV, where HSE06 gave 4.2."]}, "notes": ["This functional's exchange is a GGA's, which makes a magnetic insulator's gap far too narrow, or closes it. In our test rev-vdW-DF2 gave NiCl₂ 1.0 eV, where HSE06 gave 4.2."], "caution": "Some of these results are doubtful; see the notes after them.", "structure": {"cell": {"a": 9.967, "b": 12.291, "c": 19.996, "beta": 114.21}, "sites": [["K", "4e", 0.1956, 0.1246, 0.2001], ["K", "4e", 0.2813, 0.073, 0.5496], ["K", "4e", 0.3056, 0.0839, 0.8774], ["Cr", "4e", 0.2317, 0.7336, 0.7896], ["Cr", "4e", 0.2179, 0.7217, 0.6011], ["P", "4e", 0.037, 0.1722, 0.3555], ["P", "4e", 0.2357, 0.7404, 0.447], ["P", "4e", 0.4831, 0.6294, 0.7468], ["S", "4e", 0.0537, 0.6635, 0.6652], ["S", "4e", 0.0499, 0.6209, 0.0705], ["S", "4e", 0.0745, 0.6042, 0.2488], ["S", "4e", 0.106, 0.6573, 0.8622], ["S", "4e", 0.1084, 0.6315, 0.4777], ["S", "4e", 0.2575, 0.1641, 0.393], ["S", "4e", 0.2955, 0.1242, 0.7113], ["S", "4e", 0.3782, 0.6708, 0.4056], ["S", "4e", 0.3782, 0.5591, 0.6418], ["S", "4e", 0.362, 0.6832, 0.0462], ["S", "4e", 0.3902, 0.7084, 0.2255], ["S", "4e", 0.3898, 0.569, 0.8163]], "relaxed_in": "vdW-DF2", "starting_structure": "a measured one from the Crystallography Open Database", "before_relaxation": {"space_group": "P2_1/c", "cell": {"a": 9.733, "b": 12.061, "c": 19.311, "beta": 112.65}, "sites": [["K", "4e", 0.2, 0.1284, 0.203], ["K", "4e", 0.279, 0.0841, 0.551], ["K", "4e", 0.29, 0.1001, 0.886], ["Cr", "4e", 0.218, 0.7272, 0.781], ["Cr", "4e", 0.2227, 0.7207, 0.6046], ["P", "4e", 0.027, 0.1618, 0.354], ["P", "4e", 0.244, 0.7408, 0.462], ["P", "4e", 0.487, 0.6349, 0.746], ["S", "4e", 0.064, 0.6675, 0.665], ["S", "4e", 0.071, 0.628, 0.067], ["S", "4e", 0.091, 0.607, 0.253], ["S", "4e", 0.103, 0.668, 0.876], ["S", "4e", 0.115, 0.609, 0.474], ["S", "4e", 0.247, 0.1703, 0.387], ["S", "4e", 0.286, 0.123, 0.722], ["S", "4e", 0.358, 0.684, 0.399], ["S", "4e", 0.381, 0.56, 0.64], ["S", "4e", 0.383, 0.679, 0.062], ["S", "4e", 0.395, 0.703, 0.233], ["S", "4e", 0.411, 0.582, 0.832]]}}, "values": {"volume_Å3_per_atom": 27.92, "density_g_per_cm3": 2.08, "formation_energy_eV_per_atom": -0.783, "band_gap_eV": 1.63, "least_direct_gap_eV": 1.64, "magnetic_order": "antiferromagnetic", "net_spin_moment_μB_per_formula_unit": 0.0, "largest_atomic_spin_moment_μB": 2.69}, "measured": ["Measured at an unlisted temperature: a = 9.733 Å, b = 12.061 Å, c = 19.311 Å and β = 112.65° (Coste et al., Journal of Solid State Chemistry 162, 195, 2001; COD 1525826). The relaxed volume is 6.8% larger. In the measured cell, the relaxed fractional coordinates put the farthest atom 0.33 Å from its measured place. One K atom's nearest neighbours in the measured crystal include S at 2.80 Å, and in the relaxed one those two lie 3.17 Å apart."], "notes_on_the_results": {"notes": ["Relaxed K₃Cr₂P₃S₁₂: space group P2_1/c, 80 atoms in the primitive cell, 27.92 Å³ per atom, 2.08 g/cm³", "Neighbours: K1 has 9 S at 3.22 to 3.91 Å. K2 has 6 S at 3.24 to 3.46 Å. K3 has 6 S at 3.17 to 3.52 Å [2 more S at 4.17 to 4.26 Å]. Cr1 and Cr2 have 6 S at 2.44 to 2.56 Å [CrS₆ octahedron, angles 81 to 105°]. P1, P2 and P3 have 4 S at 2.01 to 2.18 Å. S1 has 1 P at 2.18 Å, 2 Cr at 2.54 and 2.56 Å and 2 K at 3.46 and 3.77 Å. S2, S3, S9 and S12 have 1 P at 2.09 to 2.11 Å, 1 Cr at 2.46 to 2.48 Å (P–S–Cr 89 to 91°) and 2 K at 3.24 to 3.52 Å. S4 and S5 have 1 P at 2.08 to 2.10 Å, 1 Cr at 2.46 to 2.51 Å (P–S–Cr 86 to 87°) and 1 K at 3.60 to 3.83 Å. S6 has 1 P at 2.01 Å and 3 K (1 at 3.17, 1 at 3.24 and 1 at 3.68 Å). S7 has 1 P at 2.02 Å and 3 K (1 at 3.22, 1 at 3.24 and 1 at 3.32 Å). S8 and S10 have 1 P at 2.09 to 2.10 Å, 1 Cr at 2.44 to 2.47 Å (P–S–Cr 87 to 89°) and 1 K at 3.21 to 3.26 Å. S11 has 1 P at 2.17 Å, 2 Cr at 2.51 and 2.52 Å and 1 K at 3.91 Å. The shortest Cr–Cr distance is 3.72 Å and K–P 3.84 Å.", "This relaxation began from a learned potential's guess, far from the starting structure, from which the calculation couldn't be completed.", "Formation energy: −0.783 eV per atom, from bcc K (space group Im-3m), antiferromagnetic bcc Cr (space group Im-3m), black P (space group Cmce; measured enthalpies usually start from red P or else from white P, which lies higher) and orthorhombic S₈ (space group Fddd).", "Magnetism: antiferromagnetic, with no net moment. Spins are parallel out to 3.72 Å, and opposed in all of the Cr1–Cr2 pairs at 6.31 Å and in none of the Cr2–Cr2 pairs at 7.11 Å. The spins form (1 0 −1) layers 1.7 to 3.2 Å apart, two up and two down. The moments within atomic spheres, whose radii are about 0.4 of each atom's shortest bond and so grow with it, are Cr1 ±2.69, Cr2 ±2.68, S1 ±0.03, S11 ±0.04 μB. A doubled cell would be over our limit of 80 atoms, so spins that are one cell apart were parallel in every start.", "This is the lowest state found from five collinear starts. On the structure relaxed from parallel spins, rougher runs with fewer k-points give the states these energies in meV per Cr, by the share of pairs that are opposed: this order (none of Cr1–Cr2 at 3.72 Å, all at 6.31 Å and none of Cr2–Cr2 at 7.11 Å), −3.9; parallel, 0; all of Cr1–Cr2 at 3.72 Å, all at 6.31 Å and all of Cr2–Cr2 at 7.11 Å, +0.5. With the full k-points, and relaxed only where that promised a gain, this state lies 4.0 meV per Cr below parallel spins. Relaxing this order promised next to no gain, so its structure is the one to which the parallel start relaxed. The list leaves out further states, from +0.7 up.", "Band gap (vdW-DF2): 1.63 eV, indirect, from the zone-boundary point k = (0.5, 0, 0) to the zone-boundary point k = (0, 0.5, 0). The least direct gap is 1.64 eV, at the zone-boundary point k = (0, 0.5, 0). Here k is in the reciprocal axes of the conventional cell."]}, "run_times": {"this_calculation": ["The learned potential PET-OMat, first guess at the structure, which DFT may not use (80 atoms): 22 s on 4 vCPUs (AMD EPYC).", "VASP, vdW-DF2 single point, 9 runs (80 atoms): from 10 min (4 k-points, light settings) to 87 min (12 k-points, spin-polarised) on 32 vCPUs, summing to 5.4 h.", "The learned potential PET-OMat, finite-difference Hessian to precondition DFT's relaxation, 3 runs (80 atoms): 22 to 28 s each on 4 vCPUs (Intel Xeon), summing to 72 s.", "VASP, vdW-DF2 relaxation, 2 runs (80 atoms, 4 k-points, spin-polarised): 84 min (3 steps) and 4.1 h (11 steps) on 32 vCPUs (Intel Xeon).", "VASP, vdW-DF2 relaxation, unfinished (80 atoms, 2 k-points, spin-polarised): 10 h on 32 vCPUs (AMD EPYC).", "VASP, vdW-DF2 single point with band energies (80 atoms, 12 k-points, bands at 115 k-points, spin-polarised): 9.7 h on 32 vCPUs (AMD EPYC).", "Together these used 982 vCPU-hours."]}}